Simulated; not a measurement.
{"formula": "Li4O(CO3)", "space_group": "Cm", "property": "spin–orbit splittings at the band edges", "method": {"name": "r²SCAN with spin–orbit coupling", "program": "dft", "known_error": "In our tests on 11 semiconductors with no atom heavier than tellurium, r²SCAN's split-off energies were typically 5% under the measured ones (in Carrier and Wei, arXiv:cond-mat/0403409), while its gaps are usually too narrow, and its spin splittings have had only one test against measurement (Sakano et al., arXiv:1205.3005)."}, "notes": ["The bands, and so the gap, were made self-consistent with spin–orbit coupling, with no atom moved.", "Coordinates of k are in the reciprocal axes of the conventional cell.", "The remaining notes are on the crystal's structure and ground state.", "The gap in r²SCAN is typically 20 to 30% too narrow, by our tests."], "caution": "The crystal's structure or ground state is in some doubt; see the notes after the results.", "values": {"r²SCAN_gap_without_the_coupling_eV": 5.04, "r²SCAN_gap_with_the_coupling_eV": 5.04, "valence_top_at": "near k = (0.33, 0.5, 0)", "conduction_bottom_at": "Γ", "valence_spin_splitting_meV": 0, "valence_spin_splitting_coefficient_α_eV_Å": "under 0.05", "conduction_spin_splitting_meV": 0, "conduction_spin_splitting_coefficient_α_eV_Å": "under 0.05"}, "structure": {"cell": {"a": 7.593, "b": 7.494, "c": 3.143, "beta": 97.19}, "sites": [["Li", "2a", 0, 0, 0], ["Li", "2a", 0.3066, 0, 0.0945], ["Li", "4b", 0.1468, 0.2445, 0.5672], ["C", "2a", 0.6043, 0, 0.9708], ["O", "2a", 0.1547, 0, 0.547], ["O", "2a", 0.7498, 0, 0.8045], ["O", "4b", 0.0278, 0.3511, 0.0435]], "relaxed_in": "r²SCAN", "starting_structure": "a calculated one from the Materials Project"}, "ground_state": {"method": "r²SCAN", "program": "dft", "energy_above_hull_meV_per_atom": 74, "magnetic_order": "none"}, "notes_on_the_results": {"notes": ["Without the coupling, neither edge is a threefold level that lies clear of the other bands, so no split-off energy is given.", "Spins at the valence edge: the band's two branches lie within 1 meV of each other. Near the zone-boundary point k = (0.5, 0.5, 0) they have no splitting that is linear in k, or one with a coefficient under 0.05 eV Å. The fit gives about 0.007, which is too small to be resolved here.", "Spins at the conduction edge: the band's two branches lie within 1 meV of each other. Near Γ they have no splitting that is linear in k, or one with a coefficient under 0.05 eV Å. The fit gives about 0.006, which is too small to be resolved here.", "The remaining notes are on the crystal's structure and ground state.", "Learned potentials relaxed some other structures of this formula and put them higher, and DFT didn't calculate them, so one may still be lower."]}, "run_times": {"this_property": ["r²SCAN+SOC single point with band energies (9 atoms, 108 k-points, with a search for the band edges over many further k-points): 12 s on 16 vCPUs (Intel Xeon)."]}}